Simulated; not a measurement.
{"formula": "YSc3O6", "space_group": "P2_1/m", "property": "point defect", "of": {"defect": "interstitial Y"}, "method": {"name": "r²SCAN supercell at one k-point, searched from several starting structures in PBEsol, corrected for its size, and set against HSE06's band edges", "program": "VASP 6.6.1, with our DFT code for the band edges and the permittivity, and pydefect 0.10.1 for the correction", "known_error": "This sort of defect wasn't checked systematically, but donors' levels deeper than 0.1 eV were 0.4 eV from measured ones on average, and anion vacancies' 0.6 eV; formation energies were 0.5 eV off for Schottky and Frenkel pairs, nearly all in halides, and a like calculation of neutral oxygen vacancies was 0.8 eV off."}, "notes": ["Charges from +3 to +1 were calculated, in a supercell of 80 atoms whose images lie 10.2 Å apart. There, at one mean-value k-point, away from Γ, VASP relaxed six defect structures with PBEsol, and then, with r²SCAN, the best at each charge that the defect held. A relaxation stops, often at its first step in the second functional, once it is predicted to gain under 4 meV more in the first or 8 meV in the second, and that gain is counted. One that runs out of steps may have up to 50 meV left. The size correction (after Kumagai and Oba) uses a static permittivity of 18 to 22 by axis.", "The remaining notes are on the crystal's structure and ground state.", "The gap in r²SCAN is typically 20 to 30% too narrow, by our tests."], "caution": "Some of these results are doubtful; see the notes after them.", "values": {"host_band_gap_eV": 4.27, "stable_charges": [3, 2], "further_charges_may_be_stable": true, "transition_levels": [{"charges": "+3/+2", "above_valence_band_eV": null, "below_conduction_band_eV": null}], "formation_energy_with_fermi_level_at_valence_band_top_eV": {"+3": -6.42, "+2": null}, "formation_energy_with_fermi_level_in_mid_gap_eV": -0.02, "growth_for_these_energies": {"favours_the_defect": "most", "chemical_potentials_from_elements_at_0_K_eV": {"Y": -0.05}, "in_equilibrium_with": ["the phases into which the crystal would decompose, in its place", "elemental Sc", "solid Y₃ScO₆ (structure by analogy)"]}, "opposite_growth": {"chemical_potentials_from_elements_at_0_K_eV": {"Y": -8.04}, "in_equilibrium_with": ["the phases into which the crystal would decompose, in its place", "O₂ gas at 1000 K and 1 bar", "solid Sc₂O₃ from the Materials Project"], "adds_to_formation_energy_eV": 7.99}, "unpaired_electrons": {"+3": 0, "+2": 1}}, "structure": {"cell": {"a": 8.65, "b": 3.183, "c": 8.791, "beta": 108.04}, "sites": [["Y", "2e", 0.0567, 0.25, 0.1948], ["Sc", "2e", 0.1676, 0.25, 0.5907], ["Sc", "2e", 0.4519, 0.25, 0.3308], ["Sc", "2e", 0.677, 0.25, 0.0091], ["O", "2e", 0.1179, 0.25, 0.9559], ["O", "2e", 0.3975, 0.25, 0.5584], ["O", "2e", 0.465, 0.25, 0.102], ["O", "2e", 0.7219, 0.25, 0.7703], ["O", "2e", 0.7949, 0.25, 0.2573], ["O", "2e", 0.9243, 0.25, 0.5924]], "relaxed_in": "r²SCAN", "starting_structure": "a calculated one from the Alexandria database"}, "ground_state": {"method": "r²SCAN", "program": "our DFT code", "energy_above_hull_meV_per_atom": 42, "magnetic_order": "none"}, "notes_on_the_results": {"notes": ["Aligned by the mean electrostatic potential, HSE06's valence-band top lies 0.70 eV below r²SCAN's, and its conduction-band bottom 0.37 eV above r²SCAN's, whose gap is 3.20 eV with the supercell's settings. Unless it is said below, a deep level stays put while those edges move, so its depth changes by that edge's shift.", "It isn't known whether the defect can turn negative.", "At a charge of +3, it has 6 O at 2.13 to 2.25 Å. At a charge of +2 the defect has the localised electron. 30% of its orbital is on one Sc, with 19% on one Y and 8% on another Sc, up to 5.0 Å away. The first Sc's 6 bonds to O, of 1.99 to 2.31 Å, change by between −0.03 and +0.04 Å.", "These energies put the crystal 42 meV per atom above its competing phases of other formulas, so it is taken as level with them, which narrows the chemical potentials' range or fixes them. From its element at 0 K, whatever else that would form, it costs 0.05 eV less.", "The following capture's numbers are only for information, and aren't settled, since the energy of one of its two charges isn't. At a charge of +2 the defect can capture a hole from the valence-band top, which frees 3.55 eV. The atoms then move, by 1.5 amu^½ Å in mass-weighted distance, and give 0.51 eV to phonons, so the emission peaks at 3.04 eV. Of that relaxation, 0.32 eV is the correction for the cell's size, mostly for the ions' polarisation beyond it. The motion and its forces are only those within the cell. By the forces that set off that motion, the phonons' mean energy is 69 meV, and so the Huang–Rhys factor is 7.4. That makes the band 0.44 eV wide at half its height in the cold, and 0.47 eV at 300 K. The two states' parabolas cross 4.5 eV up, which is the classical barrier to capture without light. Any error in HSE06's gap passes into these energies.", "At a charge of +2 the electron is loosely trapped. In our tests such ones came out up to 1.1 eV deeper than in HSE06, so that charge's energy and levels aren't settled. Whether a charge more negative than +2 is stable isn't known, since that turns on an energy that this method can't give.", "These numbers aren't settled, and are only for information. With the Fermi level at the valence-band top, the formation energy came out at −2.87 eV at a charge of +2, 1.26 eV or less at +1 and 5.49 eV or less at 0. A bound isn't a run's energy, but that of the next charge with a weakly bound carrier added. A localised carrier's energy is from an orbital of the distorted cell without it, and moves with its band edge from r²SCAN to HSE06. Counted from the valence-band top, the runs put the level (+3/+2) at 3.55 eV.", "O₂ is taken as no richer than at 1000 K and 1 bar, and all else is at 0 K. With the Fermi level less than 2.14 eV above the valence-band top its energy is below zero, so it would form until it had pushed the Fermi level back.", "Only its likeliest places were calculated, so a lower one may have been missed. Only the nearest neighbours are listed, so longer bonds may be left out. Where Y has a partly filled d shell, its levels are less sure, since r²SCAN misplaces such a shell. HSE06 often makes so wide a gap too narrow, by a few tenths of an eV or, in the widest, by over 2 eV, so levels may lie further from one edge or both than is given, and one just inside the true gap may be missed. The edges' error also passes into the formation energies of charged states, and of those with a shallow or localised carrier."]}, "run_times": {"this_property": ["Our DFT code, r²SCAN single point (20 atoms, 48 k-points): 11 s on 4 vCPUs (Intel Xeon 6975P-C).", "Our DFT code, HSE06 single point (20 atoms, 30 k-points): 38 s on 16 vCPUs (Intel Xeon).", "Our DFT code, r²SCAN single point with band energies (20 atoms, 84 k-points, bands at 4 k-points): 5 s on 16 vCPUs (AMD EPYC).", "Our DFT code, r²SCAN DFPT Γ-point phonons, permittivity and Born charges with their ground state (20 atoms, 48 k-points, further k-points of its own for the field's response): 5 s on one H100 GPU.", "pydefect, finite-size charge corrections, 14 runs: 2 to 7 s each on 4 vCPUs, summing to 54 s.", "Its runs, timed or not, include those on the perfect crystal, and any on an element, but not those behind its hull of competing phases."]}}